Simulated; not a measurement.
{"formula": "V6GeP", "space_group": "Pm-3", "property": "electric field gradients and quadrupole couplings", "method": {"name": "r²SCAN", "program": "dft", "known_error": "In our tests on 74 crystals, 83 quadrupole couplings of various elements lay typically 10% from the measured ones, and within 25% four times in five, though small ones can be far off."}, "notes": ["The gradients are for atoms at rest. Vzz is the tensor's principal value of largest size. A coupling is the size of eQVzz/h, for the isotope's tabulated quadrupole moment Q (Stone, IAEA, INDC(NDS)-0833, 2021)."], "caution": "Some of these results are doubtful; see the notes after them.", "values": {"sites": {"V": {"Vzz_1e21_V_per_m2": -0.97, "asymmetry": 0.83, "Vzz_axis": "along ⟨100⟩", "isotope": "51V", "quadrupole_coupling_size_MHz": 1.22, "highest_NQR_line_MHz": 0.241}, "Ge": {"Vzz_1e21_V_per_m2": 0.0}, "P": {"Vzz_1e21_V_per_m2": 0.0}}}, "structure": {"cell": {"a": 4.668}, "sites": [["V", "6f", 0.2575, 0, 0.5], ["Ge", "1a", 0, 0, 0], ["P", "1b", 0.5, 0.5, 0.5]], "relaxed_in": "r²SCAN", "starting_structure": "a calculated one, made by putting other elements into a structure from the Materials Project or the Crystallography Open Database and relaxing it with the learned potential PET-OMat"}, "ground_state": {"method": "r²SCAN", "program": "dft", "energy_above_hull_meV_per_atom": 13, "magnetic_order": "none"}, "notes_on_the_results": {"notes": ["By Löwdin's projections, V's d orbitals hold 4.09 electrons, and dxy + dx²−y² − (dxz + dyz)/2 − dz² is +0.04, with z along the axis of Vzz. These counts move charge from anions to cations, so they compare only between sites with like neighbours, and to about 0.03 electron. A positive imbalance makes Vzz more positive, but uneven p orbitals, which aren't counted, often outweigh it.", "Where the asymmetry is near 1, Vzz's sign and axis say little."]}, "run_times": {"this_property": ["r²SCAN single point with electric field gradients (8 atoms, 4,000 k-points): 8 s on 16 vCPUs (AMD EPYC).", "r²SCAN single point with electric field gradients (8 atoms, 2,000 k-points): 14 s on 4 vCPUs (AMD EPYC).", "r²SCAN single point (8 atoms, 864 k-points): 12 s on 4 vCPUs (AMD EPYC).", "Together these used 3.9 vCPU-minutes."]}}